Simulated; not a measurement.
{"formula": "YAu", "space_group": "Pm-3m", "property": "relaxed structure and ground state", "method": {"name": "PBEsol", "program": "VASP 6.6.1", "in_general": "The crystal is relaxed with density functional theory in VASP, a plane-wave PAW code, using PBEsol, a GGA functional, with spin. DFT starts from a learned potential's guess (PET-MAD or PET-OMat) where that lies near the starting structure, and from the starting structure too where the guess goes far. A few collinear magnetic orders are tried wherever a moment survives, and the relaxation keeps the starting symmetry unless such an order lowers it. All this is at 0 K, for perfectly ordered crystals, without zero-point energy, spin–orbit coupling, a Hubbard U or long-range dispersion forces. VASP gives the energies, forces and stresses, and our own optimiser moves the atoms and the cell, with the stress corrected for the finite cutoff."}, "values": {"volume_Å3_per_atom": 22.36, "density_g_per_cm3": 10.61, "formation_energy_eV_per_atom": -0.869, "band_gap_eV": 0.0, "magnetic_order": "none"}, "structure": {"cell": {"a": 3.55}, "sites": [["Y", "1a", 0, 0, 0], ["Au", "1b", 0.5, 0.5, 0.5]], "relaxed_in": "PBEsol", "starting_structure": "a measured one from the Crystallography Open Database", "before_relaxation": {"space_group": "Pm-3m", "cell": {"a": 3.559}, "sites": [["Y", "1a", 0, 0, 0], ["Au", "1b", 0.5, 0.5, 0.5]]}}, "measured": ["Measured at an unlisted temperature: a = 3.559 Å (Chao et al., Journal of Applied Physics, 1963; COD 1510318). The relaxed volume is 0.8% smaller."], "notes_on_the_results": {"notes": ["Relaxed YAu: space group Pm-3m, 2 atoms in the primitive cell, 22.36 Å³ per atom, 10.61 g/cm³", "Neighbours: Y has 8 Au at 3.07 Å and 6 Y at 3.55 Å. Au has 8 Y at 3.07 Å and 6 Au at 3.55 Å.", "Formation energy: −0.869 eV per atom, from hcp Y (space group P6_3/mmc) and fcc Au (space group Fm-3m).", "Magnetism: no moments. No lower state came from starting with parallel or opposed spins.", "Band gap (PBEsol): none, so it is a metal. The density of states at the Fermi level, averaged over about 0.1 eV, is 0.58 per eV per atom."]}, "run_times": {"this_calculation": ["VASP, PBEsol single point, 6 runs (light settings): from 6 s (2 atoms, 864 k-points) to 33 s (4 atoms, 432 k-points, spin-polarised) on 16 vCPUs, summing to 1.9 min.", "The learned potential PET-OMat, finite-difference Hessian to precondition DFT's relaxation, 2 runs (2 atoms): 8 to 9 s each on 4 vCPUs (Intel Xeon).", "VASP, PBEsol relaxation, 2 runs (2 atoms): 47 s (2,916 k-points, 3 steps) and 49 s (11×11×11 k-mesh, 4 steps) on 16 vCPUs.", "VASP, PBEsol single point with band energies (2 atoms, 11×11×11 k-mesh, bands at 118 k-points): 17 s on 16 vCPUs (AMD EPYC).", "Together these used 61 vCPU-minutes."]}}